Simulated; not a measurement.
{"formula": "Cd5TeSe4", "space_group": "P3m1", "property": "refractive index and optical absorption", "method": {"name": "r²SCAN+rVV10 by independent particles, moved to HSE06's gap, without excitons, local fields, phonons or spin–orbit coupling", "program": "dft", "known_error": "In our tests on 54 crystals with direct gaps over 1.2 eV, it missed the refractive index measured below the gap by 3% on average, while Abbe numbers were about a quarter too high, and absorption near the edge was often only half the measured."}, "notes": ["If p, d or f levels of Te form a band edge, spin–orbit coupling mixes them, which can brighten a weak or forbidden transition, though not one that parity forbids, and can shrink the spread between polarisations.", "The remaining notes are on the crystal's structure and ground state.", "The ground state's band edges weren't searched for again with spin–orbit coupling, so its gap with that may be too wide. The ground state's two gaps alone don't show whether spin–orbit coupling has inverted the bands.", "With spin–orbit coupling a gap in r²SCAN+rVV10 is usually too narrow, unless the bands are inverted, so it needn't be nearer the real one than the gap without."], "caution": "Some of these results are doubtful; see the notes after them.", "structure": {"cell": {"a": 4.374, "c": 35.711}, "sites": [["Cd", "1a", 0, 0, 0], ["Cd", "1a", 0, 0, 0.1949], ["Cd", "1a", 0, 0, 0.3898], ["Cd", "1a", 0, 0, 0.5847], ["Cd", "1a", 0, 0, 0.7922], ["Cd", "1b", "1/3", "2/3", 0.0975], ["Cd", "1b", "1/3", "2/3", 0.2923], ["Cd", "1b", "1/3", "2/3", 0.4872], ["Cd", "1b", "1/3", "2/3", 0.6817], ["Cd", "1b", "1/3", "2/3", 0.8895], ["Te", "1a", 0, 0, 0.7133], ["Te", "1a", 0, 0, 0.921], ["Se", "1a", 0, 0, 0.1207], ["Se", "1a", 0, 0, 0.3155], ["Se", "1a", 0, 0, 0.5104], ["Se", "1b", "1/3", "2/3", 0.0233], ["Se", "1b", "1/3", "2/3", 0.2181], ["Se", "1b", "1/3", "2/3", 0.413], ["Se", "1b", "1/3", "2/3", 0.6078], ["Se", "1b", "1/3", "2/3", 0.8156]], "relaxed_in": "r²SCAN+rVV10", "starting_structure": "a calculated one from the Alexandria database"}, "values": {"refractive_index_at_long_wavelengths": 2.53, "electronic_permittivity": 6.42, "refractive_index_at_589_nm": 2.71, "refractive_index_at_589_nm_by_polarisation": {"across c": 2.7, "along c": 2.75}, "birefringence_at_long_wavelengths": 0.016, "birefringence_at_589_nm": 0.046, "abbe_number": null, "onset_of_direct_absorption_at_1_per_μm_eV": 1.52, "onset_above_band_gap_eV": 0.66, "onset_of_direct_absorption_at_10_per_μm_eV": 3.11, "direct_absorption_at_589_nm_per_μm": 4.9, "efficiency_of_an_ideal_solar_cell_0.5_μm_thick_by_direct_absorption_percent": 19.4}, "ground_state": {"method": "r²SCAN+rVV10", "program": "dft", "energy_above_hull_meV_per_atom": 12, "magnetic_order": "none"}, "notes_on_the_results": {"notes": ["Every transition is moved up by 0.43 eV, which makes the least direct gap 0.86 eV, as in HSE06. That is also its band gap.", "The transition across r²SCAN+rVV10's least direct gap, at Γ, is weak: its Kane energy 2|p|²/m is 0.76 eV, as a mean over polarisations (1.1 across c and 0.00 along c). That is summed over the 2 transitions within about 0.03 eV of the lowest. The first transition at that point whose mean Kane energy is 1 eV or more lies 0.65 eV higher.", "Direct absorption that is under 1 per μm, but can still matter in a thick piece, begins at the least direct gap of 0.86 eV.", "Some polarisation reaches 1 per μm at 1.42 eV, and at 1.52 eV all of them do, a spread of 0.10 eV. By axis, it is first reached at 1.42 eV across c and 1.52 eV along c.", "Up to 8 eV, the mean ε₂, smoothed, has peaks of 8.9 at 4.6 eV and 8.2 at 6.9 eV.", "Light of 589 nm lies above the direct gap, so the index there is the real part of a complex one, which we haven't tested and which can change fast with the wavelength. The mean index rises by 0.0234 from 656 to 486 nm, for an Abbe number of 73.2, which doesn't count, since the crystal absorbs at or near those wavelengths.", "Sunlight (AM1.5G) offers 52.2 mA/cm² above the band gap of 0.86 eV, of which a film 500 nm thick on a mirror, with no reflection at its front, absorbs 37.2. With only the radiative loss of a perfect absorber with that gap, a film's efficiency would be 19.4%.", "Spin–orbit coupling, which is left out, narrows the least direct gap by 0.29 eV, and may move the onsets by as much. The absorption at 589 nm could then be much stronger. A solar cell's efficiency could be far from this one.", "The onsets share the error of HSE06's gap. In our tests on 27 semiconductors to which it gave under 1 eV, HSE06 missed the measured gap by 0.2 eV on average.", "The remaining notes are on the crystal's structure and ground state.", "In r²SCAN+rVV10, a gap as narrow as this crystal's is often half the real one, or less."]}, "run_times": {"this_property": ["HSE06 single point with band energies (20 atoms, 36 k-points, bands at 1 k-point): 86 s on 32 vCPUs (Intel Xeon).", "r²SCAN+rVV10 single point with independent-particle optics, 2 runs (20 atoms, 64 k-points): 33 s (1 k-point for the optics, 26 empty bands) and 18 min (104 empty bands) on 16 vCPUs (AMD EPYC).", "Together these used 5.8 vCPU-hours."]}}